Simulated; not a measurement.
{"material": "amorphous SiO₂/largely crystalline HfO₂ with an oxide layer of 75% Eu and 25% Pr", "family": "dipole layers between amorphous silica and largely crystalline hafnia", "design": {"dopant": "Eu", "codopant": "Pr", "share": 25}, "added_cations_1e14_per_cm2": {"Eu": 5.44, "Pr": 1.81}, "method": "Learned potentials made this structure. NEP89 quenched the two films, and PET-MAD relaxed them, and then, with every mass set to 25 u, melted the middle of the stack at 5000 K, held it at 3200 K for 4.5 ps, cooled it to 1400 K in 9 ps and then to 100 K, and relaxed it. r²SCAN in VASP at 420 eV (PAW, Γ point, dipole correction) then relaxed it for up to 12 steps, towards 0.12 eV/Å. Atoms tagged 0 stayed where the potentials put them, and those tagged 2 moved as one body. A threshold shift is the vacuum step of a blank, which is the same stack with a layer of HfO₂, less this stack's. The learned potential is poor for open 4f shells, so it melted Y in place of Eu, and only the DFT relaxation tells the two apart. There Eu is trivalent, with its 4f electrons held in the core, so their levels are left out of the gap. The learned potential is poor for open 4f shells, so it melted La in place of Pr, and only the DFT relaxation tells the two apart. There Pr is trivalent, with its 4f electrons held in the core, so their levels are left out of the gap. Our DFT code has no PAW file of Eu, Gd or Yb with 4f in the core, so VASP calculated these cells. The undoped ones are our DFT code's.", "check_against_measurements": "This method missed its check: for six elements, differences between mean shifts were 0.32 V off, where 0.25 was allowed and predicting no change gives 0.44. That supports a large change's direction, and not its size. The other quantities are unchecked. No measured shift was compared for Eu. No measured shift was compared for Pr.", "limits": "There is no silicon channel, gate metal or fixed charge, and the layer was put at the interface by hand. The potentials have no explicit long-range electrostatics. PET-MAD's energies favour large dipoles more than r²SCAN's do, so it probably exaggerates differences between layers. The slab's free faces can set its gap. The melt's height is fixed by an assumed volume for each oxide, which the added thickness mostly repeats.", "note": "This is one small glass. Its step scatters from glass to glass by 0.6 to 1.2 V, depending on the layer, so only the mean of many is a prediction. A state's shares are of its weight inside VASP's PAW spheres, and another division would give other shares.", "caution": "Some of these results are doubtful; see the notes after them.", "zero_of_the_shifts": "The blank only adds HfO₂ to HfO₂, which should shift nothing, yet its vacuum step lies 0.26 ± 0.05 V from that of the stack with no layer, for an unknown cause. So the zero of these shifts is unsure by about that much, and those from the blank were mostly more negative than the measured ones.", "threshold_shift_of_all_cells_V": {"mean": -0.383, "standard_error": 0.066, "cells": 128, "mean_from_the_stack_with_no_layer": -0.118}, "r2SCAN": {"vacuum_step_hafnia_less_silica_eV": -0.92, "slab_gap_eV": 4.078, "highest_filled_state_shares": {"Si": 0.0, "O": 0.77, "Hf": 0.01, "Eu": 0.2, "Pr": 0.02}, "lowest_empty_state_shares": {"Si": 0.0, "O": 0.15, "Hf": 0.73, "Eu": 0.09, "Pr": 0.02}, "threshold_shift_V": -0.997, "largest_force_left_eV_per_angstrom": 0.287, "dopants": {"Eu": {"effective_coordination_number": 5.62, "oxygen_bond_angstrom": 2.334, "share_of_its_oxygens_on_Si": 0.32, "share_of_its_oxygens_on_Hf": 0.6}, "Pr": {"effective_coordination_number": 6.25, "oxygen_bond_angstrom": 2.492, "share_of_its_oxygens_on_Si": 0.0, "share_of_its_oxygens_on_Hf": 0.73}}, "Si_O_Si_bridges": 43, "oxygens_on_one_Si": 10, "O_O_bonds": 0}, "structure_from_the_learned_potentials": {"cell_angstrom": [10.5, 10.5, 29.0], "elements": "Si Si O O Si O Si O O O O O Si O O O Si O O O O Si O O Si O O O O O Si O O O O O O Si O O Si O O O Si O O O O O O Si O Si O O O Si O Si Si O Si Si Si Si Si O Si O Si O O O O Hf O Hf O O Hf O O Hf Hf Hf O Hf Hf O Hf O O O O O O O O Hf Hf O O O Hf Hf O Hf O O O O O Hf O O Hf Hf O O O Hf O O O O O Hf O O O Hf Hf O O O O Hf Hf Hf O O O O O Eu Eu Pr O O O O Pr O Eu O O O O Eu O O Eu Eu", "tags": "11101100101010010100111100111001100011101110011100100000011110100000011022212222111112112111122221212221221222112112221111211121112221221121212111111111111111111111", "positions_angstrom": [[10.488, 7.772, 11.27], [10.165, 4.786, 11.17], [9.524, 7.648, 9.94], [8.092, 8.083, 7.662], [0.223, 2.888, 8.95], [9.878, 8.339, 12.691], [3.524, 4.917, 7.688], [3.116, 3.634, 6.743], [3.055, 0.334, 10.632], [4.098, 6.416, 5.196], [4.386, 3.241, 11.577], [0.769, 2.7, 5.766], [1.964, 10.094, 11.568], [2.774, 8.664, 6.166], [2.64, 6.227, 7.329], [7.586, 1.608, 9.714], [5.498, 5.743, 5.828], [0.238, 4.331, 9.706], [1.29, 6.825, 5.24], [4.812, 10.078, 5.76], [2.556, 9.51, 12.947], [4.496, 4.587, 10.629], [10.429, 3.426, 12.081], [5.143, 9.362, 10.122], [6.309, 0.128, 5.954], [5.06, 5.32, 7.334], [5.768, 8.286, 12.546], [4.124, 5.848, 11.521], [3.572, 4.501, 9.265], [6.863, 2.955, 7.397], [2.055, 2.389, 6.723], [5.105, 1.512, 9.219], [5.268, 10.382, 16.178], [10.346, 6.828, 7.581], [1.585, 2.335, 8.281], [8.13, 5.674, 8.675], [1.152, 8.863, 10.85], [7.489, 0.922, 11.212], [6.24, 1.457, 12.083], [6.619, 6.899, 5.772], [10.276, 1.845, 11.65], [10.377, 1.759, 10.042], [6.88, 7.192, 10.498], [3.594, 10.123, 8.195], [2.75, 7.057, 5.935], [8.539, 5.127, 11.183], [6.097, 4.664, 10.164], [7.436, 9.782, 11.139], [6.418, 1.572, 5.195], [9.166, 7.465, 5.34], [8.817, 1.302, 12.068], [3.431, 10.082, 6.588], [10.021, 4.987, 5.83], [7.791, 7.989, 6.055], [2.642, 0.963, 6.225], [6.151, 4.342, 5.221], [6.517, 0.387, 7.539], [1.997, 9.829, 16.997], [0.402, 6.187, 11.566], [4.273, 0.131, 9.547], [5.202, 2.535, 12.813], [9.66, 3.036, 7.75], [7.363, 5.648, 10.138], [9.029, 7.041, 8.501], [10.364, 6.546, 5.97], [6.956, 3.012, 5.764], [6.589, 1.735, 8.424], [8.534, 3.008, 5.368], [9.867, 3.431, 6.175], [0.867, 0.728, 12.206], [6.266, 8.622, 11.029], [7.341, 9.453, 5.501], [5.886, 7.376, 23.799], [8.278, 9.125, 21.792], [3.078, 0.375, 23.747], [4.563, 5.646, 19.127], [5.557, 2.126, 21.988], [9.695, 0.372, 22.277], [5.885, 0.376, 23.799], [3.029, 9.127, 21.79], [9.903, 7.72, 17.838], [0.955, 7.251, 19.371], [1.663, 10.418, 20.01], [2.556, 1.634, 19.703], [9.705, 5.343, 15.944], [7.03, 9.125, 23.377], [9.114, 5.796, 18.026], [8.679, 2.171, 19.55], [4.444, 7.376, 22.273], [9.134, 7.243, 15.656], [2.352, 8.583, 19.827], [0.804, 6.329, 17.025], [7.031, 0.944, 18.926], [5.557, 5.625, 21.987], [3.028, 2.127, 21.79], [0.636, 0.372, 23.803], [3.028, 5.629, 21.79], [5.488, 5.539, 17.311], [8.326, 3.877, 23.751], [6.17, 4.402, 15.697], [1.782, 5.623, 23.377], [5.886, 3.877, 23.801], [0.306, 9.124, 21.99], [7.147, 3.627, 19.36], [7.031, 5.625, 23.378], [1.781, 2.123, 23.377], [2.106, 2.846, 15.746], [7.03, 2.125, 23.378], [0.636, 3.874, 23.805], [3.077, 3.875, 23.746], [3.992, 7.376, 20.088], [9.598, 4.058, 20.097], [8.278, 2.127, 21.793], [2.182, 4.84, 16.06], [3.741, 2.221, 18.145], [3.078, 7.376, 23.749], [9.694, 7.373, 22.278], [4.445, 3.877, 22.273], [1.638, 0.814, 17.647], [9.265, 1.849, 17.686], [4.61, 3.894, 20.103], [0.853, 5.022, 18.899], [0.306, 5.624, 21.991], [4.467, 0.798, 20.138], [9.013, 7.479, 19.947], [6.467, 6.316, 14.748], [0.305, 2.124, 21.992], [5.519, 2.308, 19.029], [1.538, 3.326, 19.614], [8.228, 8.978, 17.697], [0.638, 7.373, 23.802], [1.783, 9.122, 23.376], [9.694, 3.873, 22.278], [6.4, 6.7, 19.398], [8.327, 7.376, 23.752], [8.327, 0.374, 23.75], [0.587, 9.074, 16.688], [7.994, 5.601, 19.697], [4.445, 0.377, 22.274], [0.435, 1.988, 16.562], [5.556, 9.126, 21.987], [9.283, 0.36, 20.201], [8.278, 5.628, 21.792], [0.35, 3.951, 17.204], [2.808, 5.243, 18.133], [7.951, 7.713, 13.841], [4.588, 6.285, 13.557], [5.747, 7.917, 16.57], [7.113, 9.299, 14.832], [0.731, 5.079, 14.728], [5.887, 3.663, 13.759], [3.944, 4.918, 15.165], [7.594, 0.587, 16.348], [5.915, 2.63, 16.786], [7.659, 9.354, 19.754], [4.208, 7.908, 14.952], [2.999, 8.995, 17.939], [8.131, 4.167, 15.68], [10.08, 0.862, 15.168], [3.961, 1.684, 16.049], [2.525, 10.272, 15.514], [4.358, 1.539, 13.788], [4.642, 9.772, 14.002], [0.672, 9.711, 14.315]]}, "structure_after_r2SCAN": {"cell_angstrom": [10.5, 10.5, 29.0], "elements": "Si Si O O Si O Si O O O O O Si O O O Si O O O O Si O O Si O O O O O Si O O O O O O Si O O Si O O O Si O O O O O O Si O Si O O O Si O Si Si O Si Si Si Si Si O Si O Si O O O O Hf O Hf O O Hf O O Hf Hf Hf O Hf Hf O Hf O O O O O O O O Hf Hf O O O Hf Hf O Hf O O O O O Hf O O Hf Hf O O O Hf O O O O O Hf O O O Hf Hf O O O O Hf Hf Hf O O O O O Eu Eu Pr O O O O Pr O Eu O O O O Eu O O Eu Eu", "tags": "11101100101010010100111100111001100011101110011100100000011110100000011022212222111112112111122221212221221222112112221111211121112221221121212111111111111111111111", "positions_angstrom": [[10.582, 7.815, 11.141], [10.214, 4.797, 11.154], [9.53, 7.675, 9.895], [8.092, 8.083, 7.662], [0.227, 2.893, 8.945], [9.939, 8.498, 12.454], [3.524, 4.917, 7.688], [3.116, 3.634, 6.743], [3.184, 0.258, 10.703], [4.098, 6.416, 5.196], [4.46, 3.409, 11.527], [0.769, 2.7, 5.766], [2.002, 10.026, 11.558], [2.774, 8.664, 6.166], [2.64, 6.227, 7.329], [7.604, 1.543, 9.689], [5.498, 5.743, 5.828], [0.267, 4.341, 9.686], [1.29, 6.825, 5.24], [4.812, 10.078, 5.76], [2.462, 9.315, 12.928], [4.524, 4.726, 10.575], [10.481, 3.434, 12.075], [5.281, 9.385, 9.884], [6.309, 0.128, 5.954], [5.06, 5.32, 7.334], [5.529, 8.43, 12.408], [4.17, 6.027, 11.395], [3.563, 4.531, 9.257], [6.863, 2.955, 7.397], [2.055, 2.389, 6.723], [5.098, 1.553, 9.194], [5.299, 10.916, 15.977], [10.346, 6.828, 7.581], [1.585, 2.335, 8.281], [8.13, 5.674, 8.675], [1.267, 8.85, 10.663], [7.526, 0.903, 11.203], [6.253, 1.479, 11.998], [6.619, 6.899, 5.772], [10.33, 1.838, 11.644], [10.367, 1.777, 10.033], [6.949, 7.212, 10.613], [3.594, 10.123, 8.195], [2.75, 7.057, 5.935], [8.582, 5.12, 11.172], [6.116, 4.729, 10.106], [7.437, 9.749, 11.233], [6.418, 1.572, 5.195], [9.166, 7.465, 5.34], [8.857, 1.295, 12.045], [3.431, 10.082, 6.588], [10.021, 4.987, 5.83], [7.791, 7.989, 6.055], [2.642, 0.963, 6.225], [6.151, 4.342, 5.221], [6.517, 0.387, 7.539], [1.98, 10.403, 16.812], [0.439, 6.221, 11.497], [4.302, 0.15, 9.519], [5.226, 2.579, 12.686], [9.66, 3.036, 7.75], [7.401, 5.668, 10.155], [9.029, 7.041, 8.501], [10.364, 6.546, 5.97], [6.956, 3.012, 5.764], [6.589, 1.735, 8.424], [8.534, 3.008, 5.368], [9.867, 3.431, 6.175], [0.926, 0.711, 12.128], [6.207, 8.654, 10.959], [7.341, 9.453, 5.501], [5.862, 7.934, 23.411], [8.255, 9.682, 21.404], [3.055, 0.933, 23.359], [4.534, 6.204, 18.803], [5.533, 2.683, 21.6], [9.672, 0.93, 21.889], [5.862, 0.934, 23.411], [3.005, 9.684, 21.402], [9.86, 8.281, 17.84], [0.946, 7.777, 19.279], [1.636, 10.992, 19.683], [2.56, 2.169, 19.323], [9.824, 6.036, 15.67], [7.006, 9.682, 22.989], [8.633, 6.592, 17.457], [8.653, 2.66, 19.2], [4.42, 7.933, 21.884], [9.368, 7.864, 15.028], [2.338, 9.152, 19.529], [0.572, 6.897, 17.052], [7.012, 1.481, 18.676], [5.533, 6.182, 21.599], [3.004, 2.684, 21.402], [0.613, 0.93, 23.415], [3.004, 6.186, 21.402], [5.651, 5.826, 17.115], [8.303, 4.434, 23.363], [6.376, 4.697, 15.448], [1.758, 6.18, 22.989], [5.862, 4.434, 23.413], [0.283, 9.682, 21.601], [7.138, 4.173, 19.092], [7.007, 6.182, 22.99], [1.758, 2.681, 22.989], [1.964, 3.278, 15.33], [7.007, 2.682, 22.99], [0.612, 4.431, 23.417], [3.053, 4.433, 23.358], [3.979, 7.934, 19.766], [9.591, 4.708, 19.64], [8.254, 2.684, 21.405], [2.273, 5.146, 15.918], [3.729, 2.88, 17.786], [3.054, 7.934, 23.36], [9.67, 7.931, 21.89], [4.421, 4.434, 21.885], [1.597, 1.438, 17.334], [9.214, 2.416, 17.336], [4.607, 4.474, 19.75], [0.881, 5.531, 18.741], [0.282, 6.181, 21.603], [4.437, 1.343, 19.75], [8.971, 7.956, 19.664], [6.455, 6.536, 14.434], [0.282, 2.681, 21.604], [5.524, 2.886, 18.669], [1.597, 3.893, 19.401], [8.11, 9.474, 17.418], [0.614, 7.931, 23.414], [1.759, 9.68, 22.988], [9.67, 4.431, 21.89], [6.37, 7.42, 19.012], [8.303, 7.933, 23.364], [8.304, 0.932, 23.362], [0.555, 9.597, 16.738], [7.887, 6.119, 19.272], [4.422, 0.934, 21.886], [0.333, 2.458, 16.178], [5.532, 9.684, 21.599], [9.274, 0.904, 19.84], [8.254, 6.185, 21.404], [0.435, 4.495, 16.943], [2.813, 5.831, 17.852], [7.843, 8.053, 13.35], [4.327, 6.595, 13.521], [6.202, 8.1, 16.384], [7.023, 9.539, 14.595], [1.08, 5.936, 14.617], [6.012, 3.488, 13.793], [4.095, 4.922, 15.079], [7.575, 0.959, 16.107], [6.091, 3.033, 16.616], [7.312, 9.807, 19.468], [4.259, 8.094, 15.146], [3.033, 9.641, 17.74], [8.361, 4.704, 15.329], [9.998, 1.133, 14.965], [4.025, 2.273, 15.644], [2.449, 10.651, 15.284], [4.149, 1.657, 13.445], [4.539, 9.967, 14.032], [0.458, 9.646, 14.333]]}, "notes_on_the_results": {"known_limit": "Where our DFT code holds a lanthanide's 4f shell in the core, it uses pslibrary's PAW files with an added f projector. That projector was set by agreement with VASP, so a repeat in VASP isn't wholly independent. "}, "run_times": ["melt and quench of 2 cells with the learned potential PET-MAD, 64 runs (164 atoms): 2,054 to 5,279 s each on 4 vCPUs (AMD EPYC, Intel Xeon).", "r²SCAN relaxation in VASP, 128 runs (164 atoms): 1,186 to 5,922 s each on 16 vCPUs (AMD EPYC, Intel Xeon).", "HSE06 single point in VASP, 4 runs (164 atoms): 1,214 to 2,394 s each on 16 vCPUs (AMD EPYC)."]}